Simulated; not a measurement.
{"material": "amorphous Pr₀.₈B₀.₂O₁.₅ on monolayer WS₂", "family": "amorphous insulators on monolayer channels", "design": {"channel": "WS2", "host": "Pr", "guest": "B", "share": 0.2, "nitrogen": 0}, "what": "one periodic stack of amorphous Pr₀.₈B₀.₂O₁.₅ and monolayer WS₂, with two interfaces", "formula": "Pr35W12B9H8O70S24", "method": "A stack is periodic, with one perfect trigonal prismatic sheet of 12 formula units between the two faces of a film of the insulator. The film was melted and quenched alone by the learned potential PET-MAD, with every mass set to 25 u, and four hydrogens on each face, which extra anions balance (two H₂O in an oxide). Restraints kept it within 21 Å, the anions apart, and each hydrogen on an anion near its face. That potential, with D3's dispersion, laid the sheet on the film and set the stack's height. Then r²SCAN+rVV10 relaxed its atoms for up to about eight steps at Γ, and r²SCAN at one other k-point lined up the sheet and the film's middle by the potentials at their atoms. The insulator's edges are medians over 6 cells of the glass alone, which PET-MAD quenched and r²SCAN relaxed. They are from PBE0 with 1/ε∞ of exact exchange, in one snapshot of PET-MAD's zero-point and 300 K vibrations. The sheet is cut from the 2H crystal, as r²SCAN+rVV10 relaxes that. Its edges are the free sheet's in HSE06, each moved as spin–orbit coupling moves r²SCAN's. The code is our DFT code, but for the crystal, the spin–orbit shifts and the glass's ε∞, which are VASP's.", "check_against_measurements": {"summary": "This method failed its check, against 20 barriers for holes by photoemission on MoS₂ and WS₂ of one or more layers. A change of insulator was 1.31 eV off (root mean square), where 0.5 was allowed and predicting no change gives 1.28. The values were 1.0 eV off, and the worst, one each of TiO₂ and ZnO, 2.5 eV. Three changes of channel on silica were 0.95 eV off, against 0.57. Six conduction edges by internal photoemission were from 0.4 eV too low to 1.4 eV too high. These figures are from before hydrogen was tethered to the anions in the melt. The channel's gap, which the barrier for electrons subtracts, is unchecked, as are the density, the permittivity and the bonds.", "properties": {}}, "known_limit": "Where our DFT code holds a lanthanide's 4f shell in the core, it uses pslibrary's PAW files with an added f projector. That projector was set by agreement with VASP, so a repeat in VASP isn't wholly independent.", "caveats": ["The barriers rest on the dipoles of the film's faces, which the potential and the assumed amount of hydrogen set, and the standard errors leave that out. The potential feels no long-range field, and nothing keeps a film unpolarised. So a stack's barriers are for the film's middle, between faces whose own can differ by 2 eV. An insulator that is grown on a sheet may meet it quite differently, and its screening of the sheet's gap isn't included.", "A stack has a gap if r²SCAN gives it over 0.3 eV at its one k-point. The others are averaged in, and the mean is unsound if they are the majority.", "The learned potential treated Pr as La. DFT has Pr with its 4f shell in the core, so the edges leave out any 4f levels.", "By our own rule, a cell is partly crystallised if its cations' strongest Bragg peak is over half a perfect crystal's. Glassy ones have 0.15 to 0.4 of it, and some lie between.", "The hybrid's gaps of these glasses can miss those of real films by about 2 eV either way. Silica's is 9.9 eV against a measured 8.9 (Afanas'ev and Stesmans, 2000).", "The quick quench leaves defects in some films, such as molecules of water, or silicon with under four anions."], "this_stack": {"electron_barrier_ev": 3.737, "hole_barrier_ev": -0.36, "r2scan_gap_at_one_k_point_ev": 0.603}, "mean_of_all_stacks": {"electron_barrier_ev": 3.317, "hole_barrier_ev": 0.06, "percent_with_a_gap": 100.0}, "partly_crystallised": false, "strongest_bragg_peak_of_the_cations": 0.313, "closest_pair_across_without_hydrogen": {"atoms": "S–O", "angstrom": 3.15}, "hydrogens_on_no_anion": 0, "oxygens_with_two_or_more_hydrogens": 0, "quench_ps": 14.4, "structure_from_learned_potential": {"lattice_angstrom": [[10.97, 0.0, 0.0], [-5.485, 9.5, 0.0], [0.0, 0.0, 25.576]], "sites_fractional": [["W", 0.1524, 0.659, 0.0541], ["S", 0.8204, 0.3268, 0.9925], ["S", 0.8204, 0.326, 0.1149], ["W", 0.3194, 0.9938, 0.0538], ["S", 0.9864, 0.6595, 0.9929], ["S", 0.9859, 0.6596, 0.115], ["W", 0.1518, 0.1583, 0.054], ["S", 0.8201, 0.8257, 0.9921], ["S", 0.8185, 0.8264, 0.1145], ["W", 0.3188, 0.4942, 0.0537], ["S", 0.9872, 0.1599, 0.9919], ["S", 0.9853, 0.1592, 0.1141], ["W", 0.4876, 0.8271, 0.0533], ["S", 0.1533, 0.4942, 0.9925], ["S", 0.1521, 0.4929, 0.1149], ["W", 0.4861, 0.3262, 0.0539], ["S", 0.153, 0.9927, 0.9926], ["S", 0.1524, 0.993, 0.1152], ["W", 0.6529, 0.6599, 0.0531], ["S", 0.318, 0.3257, 0.9943], ["S", 0.3185, 0.3275, 0.1147], ["W", 0.8201, 0.9925, 0.0529], ["S", 0.486, 0.6595, 0.9919], ["S", 0.4863, 0.6609, 0.1138], ["W", 0.6539, 0.1601, 0.0532], ["S", 0.3197, 0.8267, 0.9938], ["S", 0.32, 0.8266, 0.1143], ["W", 0.8199, 0.4926, 0.0539], ["S", 0.4859, 0.1604, 0.9923], ["S", 0.4877, 0.1598, 0.114], ["W", 0.986, 0.8261, 0.0538], ["S", 0.6527, 0.4919, 0.9924], ["S", 0.6526, 0.4935, 0.1147], ["W", 0.9869, 0.3267, 0.0535], ["S", 0.6535, 0.9934, 0.9918], ["S", 0.6551, 0.9937, 0.1141], ["B", 0.8477, 0.1111, 0.6191], ["Pr", 0.5536, 0.4572, 0.5259], ["O", 0.3601, 0.1979, 0.2195], ["O", 0.2416, 0.7967, 0.3064], ["O", 0.0189, 0.3123, 0.2186], ["O", 0.478, 0.9361, 0.2276], ["O", 0.8704, 0.4604, 0.8694], ["O", 0.0982, 0.6718, 0.6644], ["O", 0.4467, 0.1942, 0.5289], ["Pr", 0.4643, 0.9395, 0.8244], ["O", 0.5164, 0.4884, 0.8074], ["O", 0.0506, 0.3823, 0.8731], ["O", 0.7104, 0.8953, 0.7066], ["Pr", 0.3138, 0.1807, 0.6043], ["O", 0.3413, 0.3852, 0.5743], ["Pr", 0.1051, 0.0385, 0.3919], ["O", 0.2625, 0.763, 0.5978], ["O", 0.6519, 0.4452, 0.4453], ["O", 0.3402, 0.6101, 0.3612], ["Pr", 0.4484, 0.4599, 0.3774], ["Pr", 0.6192, 0.7384, 0.6211], ["O", 0.9456, 0.8052, 0.3523], ["Pr", 0.7731, 0.1336, 0.25], ["O", 0.3708, 0.4343, 0.283], ["O", 0.137, 0.5236, 0.2709], ["O", 0.4962, 0.132, 0.6479], ["O", 0.8533, 0.7892, 0.6177], ["O", 0.7163, 0.4633, 0.6929], ["O", 0.4691, 0.7325, 0.8151], ["O", 0.0193, 0.3352, 0.4538], ["Pr", 0.5234, 0.7677, 0.4743], ["O", 0.2109, 0.3677, 0.7842], ["O", 0.7865, 0.678, 0.8574], ["O", 0.2697, 0.9147, 0.7745], ["B", 0.3817, 0.7887, 0.5679], ["O", 0.2211, 0.2843, 0.3905], ["O", 0.6947, 0.728, 0.5193], ["Pr", 0.0515, 0.3314, 0.6878], ["Pr", 0.2203, 0.4631, 0.5251], ["O", 0.8183, 0.2091, 0.6417], ["O", 0.9095, 0.8055, 0.7579], ["O", 0.2367, 0.0803, 0.6923], ["Pr", 0.4977, 0.1489, 0.4407], ["O", 0.2591, 0.6785, 0.4801], ["O", 0.7491, 0.0046, 0.5881], ["Pr", 0.6663, 0.7159, 0.7777], ["B", 0.0178, 0.4177, 0.2462], ["O", 0.8977, 0.0116, 0.234], ["Pr", 0.1307, 0.1859, 0.245], ["Pr", 0.9229, 0.9531, 0.5393], ["O", 0.424, 0.6922, 0.5661], ["O", 0.01, 0.5565, 0.3849], ["O", 0.9274, 0.0837, 0.4444], ["O", 0.6998, 0.2486, 0.3716], ["Pr", 0.7875, 0.8254, 0.2916], ["Pr", 0.0581, 0.8342, 0.8242], ["O", 0.6132, 0.2337, 0.283], ["Pr", 0.3236, 0.9156, 0.6875], ["O", 0.1256, 0.5087, 0.6101], ["Pr", 0.6174, 0.4004, 0.8571], ["Pr", 0.9866, 0.6359, 0.3023], ["Pr", 0.7332, 0.0435, 0.3878], ["O", 0.4967, 0.9339, 0.4153], ["O", 0.4437, 0.9112, 0.5412], ["O", 0.0661, 0.207, 0.5172], ["Pr", 0.9835, 0.945, 0.6849], ["Pr", 0.3628, 0.0361, 0.2843], ["O", 0.487, 0.8272, 0.6689], ["Pr", 0.1759, 0.848, 0.5123], ["O", 0.7255, 0.0358, 0.8478], ["O", 0.685, 0.8021, 0.4046], ["Pr", 0.807, 0.6982, 0.4261], ["Pr", 0.8757, 0.5833, 0.6038], ["B", 0.5906, 0.9054, 0.7043], ["O", 0.2625, 0.9726, 0.4263], ["B", 0.1621, 0.6397, 0.6256], ["Pr", 0.2589, 0.7603, 0.397], ["O", 0.2481, 0.8248, 0.8747], ["O", 0.0345, 0.1438, 0.7308], ["O", 0.6507, 0.9331, 0.3051], ["O", 0.4231, 0.5229, 0.469], ["O", 0.376, 0.3205, 0.8795], ["O", 0.1319, 0.9695, 0.5773], ["O", 0.6222, 0.5104, 0.6179], ["O", 0.7457, 0.3917, 0.5525], ["Pr", 0.6285, 0.1497, 0.5687], ["Pr", 0.0935, 0.3872, 0.3616], ["O", 0.7037, 0.1758, 0.4791], ["Pr", 0.3868, 0.6863, 0.2758], ["O", 0.5366, 0.2188, 0.7972], ["O", 0.1695, 0.0537, 0.3025], ["O", 0.4808, 0.2389, 0.3533], ["B", 0.0029, 0.2072, 0.4713], ["B", 0.6085, 0.2509, 0.3361], ["O", 0.979, 0.1266, 0.6256], ["O", 0.8924, 0.4092, 0.258], ["Pr", 0.9666, 0.1699, 0.81], ["O", 0.8972, 0.2969, 0.7515], ["O", 0.5842, 0.5861, 0.6984], ["Pr", 0.3288, 0.5103, 0.8475], ["O", 0.1147, 0.0611, 0.8259], ["O", 0.8384, 0.6634, 0.2364], ["O", 0.9726, 0.6344, 0.5213], ["O", 0.9357, 0.1764, 0.3257], ["O", 0.6623, 0.5673, 0.3254], ["B", 0.9603, 0.422, 0.8729], ["Pr", 0.6778, 0.2429, 0.7186], ["Pr", 0.2989, 0.2048, 0.7739], ["Pr", 0.8535, 0.4205, 0.4668], ["O", 0.5642, 0.9906, 0.7374], ["B", 0.6355, 0.5137, 0.6719], ["Pr", 0.5696, 0.4491, 0.2509], ["O", 0.5832, 0.6803, 0.2306], ["O", 0.9999, 0.8778, 0.4686], ["H", 0.3854, 0.1821, 0.1851], ["H", 0.6154, 0.725, 0.1971], ["H", 0.4492, 0.9242, 0.1915], ["H", 0.8748, 0.6853, 0.2013], ["H", 0.2462, 0.8125, 0.9121], ["H", 0.778, 0.7045, 0.8926], ["H", 0.3258, 0.2641, 0.9093], ["H", 0.7293, 0.0169, 0.8845]]}, "structure_after_r2scan": {"lattice_angstrom": [[10.97, 0.0, 0.0], [-5.485, 9.5, 0.0], [0.0, 0.0, 25.576]], "sites_fractional": [["W", 0.0905, 0.6407, 0.0489], ["S", 0.7579, 0.3079, 0.987], ["S", 0.7574, 0.3071, 0.1101], ["W", 0.2568, 0.9744, 0.0485], ["S", 0.9244, 0.6409, 0.9873], ["S", 0.9239, 0.6406, 0.1102], ["W", 0.0896, 0.1407, 0.0488], ["S", 0.7581, 0.8075, 0.987], ["S", 0.7577, 0.8084, 0.1097], ["W", 0.2566, 0.4745, 0.0488], ["S", 0.9249, 0.1417, 0.9866], ["S", 0.9236, 0.1406, 0.1106], ["W", 0.424, 0.8075, 0.0484], ["S", 0.0906, 0.475, 0.9875], ["S", 0.0903, 0.4741, 0.1106], ["W", 0.4234, 0.3073, 0.0483], ["S", 0.0901, 0.9743, 0.9871], ["S", 0.0907, 0.9746, 0.1104], ["W", 0.5906, 0.641, 0.0483], ["S", 0.2559, 0.3075, 0.9875], ["S", 0.2566, 0.308, 0.11], ["W", 0.7589, 0.9752, 0.048], ["S", 0.4233, 0.6404, 0.9868], ["S", 0.424, 0.6413, 0.11], ["W", 0.5914, 0.1413, 0.048], ["S", 0.2568, 0.8077, 0.9879], ["S", 0.2572, 0.8077, 0.1101], ["W", 0.7575, 0.4742, 0.0487], ["S", 0.4238, 0.1409, 0.9867], ["S", 0.4248, 0.1402, 0.1092], ["W", 0.9244, 0.8077, 0.0487], ["S", 0.5909, 0.4737, 0.987], ["S", 0.5901, 0.4741, 0.1099], ["W", 0.9245, 0.3073, 0.0487], ["S", 0.5908, 0.9741, 0.9867], ["S", 0.5926, 0.975, 0.1091], ["B", 0.8618, 0.1059, 0.6225], ["Pr", 0.5731, 0.4612, 0.5281], ["O", 0.3559, 0.2263, 0.2223], ["O", 0.2628, 0.8135, 0.3118], ["O", 0.0394, 0.3329, 0.2232], ["O", 0.4334, 0.9031, 0.2232], ["O", 0.8859, 0.4572, 0.8652], ["O", 0.1185, 0.6938, 0.6649], ["O", 0.4746, 0.198, 0.5277], ["Pr", 0.4817, 0.94, 0.8215], ["O", 0.5457, 0.5072, 0.8043], ["O", 0.0814, 0.3991, 0.8631], ["O", 0.7264, 0.9003, 0.708], ["Pr", 0.3484, 0.1847, 0.6044], ["O", 0.3612, 0.3852, 0.5771], ["Pr", 0.1229, 0.0387, 0.3973], ["O", 0.2861, 0.7685, 0.6], ["O", 0.6742, 0.4473, 0.4465], ["O", 0.364, 0.6245, 0.3714], ["Pr", 0.4634, 0.464, 0.38], ["Pr", 0.6406, 0.7424, 0.6225], ["O", 0.9593, 0.8172, 0.3577], ["Pr", 0.8018, 0.1643, 0.2662], ["O", 0.395, 0.465, 0.287], ["O", 0.1572, 0.5336, 0.2815], ["O", 0.5233, 0.1316, 0.6454], ["O", 0.8743, 0.7906, 0.6172], ["O", 0.7323, 0.4603, 0.6943], ["O", 0.4866, 0.7393, 0.807], ["O", 0.0462, 0.3504, 0.461], ["Pr", 0.5308, 0.7603, 0.475], ["O", 0.2318, 0.3684, 0.7693], ["O", 0.8152, 0.6918, 0.8586], ["O", 0.291, 0.9403, 0.7761], ["B", 0.4051, 0.7912, 0.5704], ["O", 0.2302, 0.2828, 0.3716], ["O", 0.7103, 0.7271, 0.5204], ["Pr", 0.0778, 0.3184, 0.6904], ["Pr", 0.2377, 0.4694, 0.5329], ["O", 0.8368, 0.2097, 0.6419], ["O", 0.9376, 0.8046, 0.7573], ["O", 0.2692, 0.0896, 0.6899], ["Pr", 0.5269, 0.1647, 0.4394], ["O", 0.2745, 0.6799, 0.4825], ["O", 0.7648, 0.0011, 0.5902], ["Pr", 0.7001, 0.7371, 0.7773], ["B", 0.0394, 0.4359, 0.2532], ["O", 0.9202, 0.0372, 0.245], ["Pr", 0.1569, 0.2258, 0.2741], ["Pr", 0.9438, 0.9566, 0.5433], ["O", 0.443, 0.6909, 0.5679], ["O", 0.0266, 0.5787, 0.392], ["O", 0.9608, 0.0995, 0.4491], ["O", 0.6997, 0.2262, 0.3587], ["Pr", 0.8011, 0.8388, 0.2986], ["Pr", 0.077, 0.8364, 0.8262], ["O", 0.6133, 0.2475, 0.2748], ["Pr", 0.3499, 0.9228, 0.6869], ["O", 0.1497, 0.5163, 0.6202], ["Pr", 0.6361, 0.4076, 0.8512], ["Pr", 0.0114, 0.6591, 0.3085], ["Pr", 0.7558, 0.0551, 0.3967], ["O", 0.5201, 0.9431, 0.4231], ["O", 0.4699, 0.913, 0.5433], ["O", 0.0585, 0.2149, 0.5296], ["Pr", 0.0195, 0.9408, 0.6822], ["Pr", 0.3674, 0.0435, 0.2778], ["O", 0.502, 0.8243, 0.6694], ["Pr", 0.2005, 0.8555, 0.5173], ["O", 0.7451, 0.0036, 0.8401], ["O", 0.7066, 0.8175, 0.4072], ["Pr", 0.8209, 0.7042, 0.4301], ["Pr", 0.8937, 0.5848, 0.6092], ["B", 0.6041, 0.9039, 0.7048], ["O", 0.2873, 0.989, 0.4332], ["B", 0.1833, 0.6506, 0.6297], ["Pr", 0.2862, 0.7842, 0.4016], ["O", 0.2585, 0.7831, 0.8654], ["O", 0.0583, 0.1235, 0.7363], ["O", 0.6603, 0.9433, 0.3097], ["O", 0.4292, 0.5121, 0.4706], ["O", 0.3912, 0.324, 0.8741], ["O", 0.154, 0.9769, 0.582], ["O", 0.6401, 0.5145, 0.6198], ["O", 0.7648, 0.3955, 0.5556], ["Pr", 0.6559, 0.1519, 0.5666], ["Pr", 0.1202, 0.4208, 0.3733], ["O", 0.7364, 0.1899, 0.4758], ["Pr", 0.4092, 0.7018, 0.2836], ["O", 0.562, 0.2221, 0.7964], ["O", 0.1749, 0.0411, 0.3059], ["O", 0.4906, 0.2437, 0.3511], ["B", 0.0173, 0.218, 0.4797], ["B", 0.6098, 0.2483, 0.3292], ["O", 0.9883, 0.1132, 0.6328], ["O", 0.9148, 0.4331, 0.2638], ["Pr", 0.9864, 0.1661, 0.8106], ["O", 0.9176, 0.2873, 0.7521], ["O", 0.6194, 0.603, 0.7002], ["Pr", 0.349, 0.5135, 0.8326], ["O", 0.1326, 0.0642, 0.8366], ["O", 0.8522, 0.6789, 0.2426], ["O", 0.004, 0.64, 0.5298], ["O", 0.9569, 0.2082, 0.3339], ["O", 0.678, 0.5792, 0.3307], ["B", 0.9841, 0.4301, 0.8632], ["Pr", 0.7021, 0.2414, 0.7161], ["Pr", 0.3073, 0.1851, 0.7735], ["Pr", 0.8838, 0.4409, 0.4741], ["O", 0.5746, 0.9909, 0.7367], ["B", 0.658, 0.5195, 0.674], ["Pr", 0.5896, 0.4711, 0.2547], ["O", 0.5989, 0.6988, 0.2314], ["O", 0.0191, 0.8779, 0.4732], ["H", 0.3616, 0.2143, 0.1853], ["H", 0.6492, 0.7646, 0.2037], ["H", 0.4651, 0.909, 0.1876], ["H", 0.8881, 0.7169, 0.2085], ["H", 0.2425, 0.7231, 0.8952], ["H", 0.7949, 0.7228, 0.8911], ["H", 0.3175, 0.2407, 0.8907], ["H", 0.7447, 0.9782, 0.8762]]}, "definitions": "The barrier for holes is the channel's valence edge less the insulator's, and that for electrons is the insulator's conduction edge less the channel's. By our own rule, the glass's valence edge passes over one filled level for every 20 anions, which in oxides usually puts it 0.2 to 0.7 eV under the highest, and with nitrogen can put it further. Its conduction edge passes over up to as many empty levels that are spread over fewer than ten atoms.", "run_times": ["r²SCAN and HSE06 on the channel in our DFT code, 2 runs (3 to 12 atoms): 22 to 28 s each on 16 vCPUs (AMD EPYC, Intel Xeon).", "melt, quench and vibrations of the glass with PET-MAD, 6 runs (100 atoms): 1,497 to 2,666 s each on 4 vCPUs (AMD EPYC).", "r²SCAN relaxation of the glass in our DFT code, 6 runs (100 atoms): 175 to 558 s each on 16 vCPUs (AMD EPYC).", "levels of the glass in our DFT code, once with HSE06 and twice with dielectric-dependent PBE0, 6 runs (100 atoms): 219 to 493 s each on 16 vCPUs (AMD EPYC, Intel Xeon).", "melt and quench of the film with PET-MAD, 16 runs (122 atoms): 858 to 2,752 s each on 4 vCPUs (AMD EPYC, Intel Xeon).", "relaxation of the sheet on the film with PET-MAD and D3, 16 runs (158 atoms): 400 to 830 s each on 4 vCPUs (AMD EPYC).", "r²SCAN+rVV10 relaxation of the stack in our DFT code, 16 runs (158 atoms): 98 to 205 s each on 16 vCPUs (AMD EPYC, Intel Xeon)."]}